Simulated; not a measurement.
{"formula": "La2Pd2Pt6P", "space_group": "Amm2", "property": "electric field gradients and quadrupole couplings", "method": {"name": "r²SCAN", "program": "dft", "known_error": "In our tests on 74 crystals, 83 quadrupole couplings of various elements lay typically 10% from the measured ones, and within 25% four times in five, though small ones can be far off."}, "notes": ["The gradients are for atoms at rest. Vzz is the tensor's principal value of largest size. A coupling is the size of eQVzz/h, for the isotope's tabulated quadrupole moment Q (Stone, IAEA, INDC(NDS)-0833, 2021). A site's number counts its element's sites in the structure's order.", "Spin–orbit coupling is left out, which can move the gradients at and beside Pt. In our tests it moved some heavy elements' by next to nothing, and Bi's in Bi₂Se₃ by over half."], "caution": "Some of these results are doubtful; see the notes after them.", "structure": {"cell": {"a": 4.294, "b": 17.638, "c": 5.411}, "sites": [["La", "4d", 0, 0.125, 0], ["Pd", "4e", 0.5, 0.11, 0.4969], ["Pt", "2a", 0, 0, 0.4827], ["Pt", "2b", 0.5, 0, 0.8634], ["Pt", "4d", 0, 0.2019, 0.5013], ["Pt", "4e", 0.5, 0.2477, 0.757], ["P", "2b", 0.5, 0, 0.2768]], "relaxed_in": "r²SCAN", "starting_structure": "a calculated one, made by putting other elements into a structure from the Materials Project or the Crystallography Open Database and relaxing it with the learned potential PET-OMat"}, "values": {"sites": {"La": {"Vzz_1e21_V_per_m2": 6.55, "asymmetry": 0.04, "Vzz_axis": "along a", "isotope": "139La", "quadrupole_coupling_size_MHz": 32.6, "highest_NQR_line_MHz": 6.99}, "Pd": {"Vzz_1e21_V_per_m2": null}, "Pt1": {"Vzz_1e21_V_per_m2": null}, "Pt2": {"Vzz_1e21_V_per_m2": null}, "Pt3": {"Vzz_1e21_V_per_m2": null}, "Pt4": {"Vzz_1e21_V_per_m2": null}, "P": {"Vzz_1e21_V_per_m2": 2.19, "asymmetry": 0.1}}}, "ground_state": {"method": "r²SCAN", "program": "dft", "energy_above_hull_meV_per_atom": 0, "magnetic_order": "none"}, "notes_on_the_results": {"notes": ["In 10²¹ V/m², Vzz comes out as +6.93 (asymmetry 0.32) at Pd, +10.9 (asymmetry 0.60) at Pt1, −18.7 (asymmetry 0.07) at Pt2, −26.2 (asymmetry 0.21) at Pt3 and −22.8 (asymmetry 0.88) at Pt4. That isn't given as a value, since it's what is left of large parts that cancel, on which our codes have disagreed.", "At P, a coarser mesh of k-points may change the gradient by up to a quarter, or by 0.04 × 10²¹ V/m² where it is small.", "Where the asymmetry is near 1, Vzz's sign and axis say little."]}, "run_times": {"this_property": ["r²SCAN single point with electric field gradients (11 atoms, 936 k-points): 32 s on 16 vCPUs (AMD EPYC).", "r²SCAN single point with electric field gradients (11 atoms, 432 k-points): 61 s on 4 vCPUs (AMD EPYC).", "Together these used 13 vCPU-minutes."]}}